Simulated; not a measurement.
{"material": "amorphous W₅₆N₃₉Pd₅", "nominal_atomic_percent": {"N": 39.0, "Pd": 5.0, "W": 56.0}, "how_its_cells_were_made": "The learned potential PET-MAD-S 1.6 cooled 6 melts of about 100 atoms (starting temperature 3900 to 4200 K) at 85 to 92 K/ps, with its pressure corrected to DFT's, to 45% of their starting temperature, and then to 300 K in a few ps. VASP, in r²SCAN at one k-point, without spin, then relaxed each glass's atoms and volume at 0 K. Springs keep nitrogen atoms from pairing while a cell is hot, so a real melt might lose that nitrogen as gas. So fast a quench leaves more disorder than a real glass has, and the composition may really crystallise or unmix.", "cell": "Number 5 of 5. One cell's values scatter about the glass's.", "atoms_in_the_cell": {"N": 40, "Pd": 5, "W": 57}, "structure": {"method": "A learned potential's quench, relaxed in r²SCAN by VASP.", "cubic_cell_side_angstrom": 10.913, "positions_angstrom": {"N": [[2.72, 9.22, 8.2], [1.53, 10.85, 4.82], [7.98, 3.27, 10.1], [0.31, 8.51, 7.29], [5.83, 3.41, 7.95], [0.05, 8.83, 0.22], [8.86, 5.6, 10.77], [0.27, 3.8, 4.64], [8.16, 8.79, 3.36], [9.56, 3.2, 7.8], [3.48, 2.72, 6.91], [10.8, 5.5, 9.14], [8.89, 5.76, 5.16], [10.25, 4.54, 2.22], [8.7, 2.78, 5.22], [2.44, 4.07, 2.53], [5.55, 5.04, 10.75], [7.75, 8.38, 6.63], [7.73, 4.15, 3.08], [9.28, 0.66, 9.28], [9.38, 10.49, 6.94], [8.2, 10.34, 1.19], [4.31, 3.07, 0.57], [9.05, 2.17, 1.61], [4.37, 10.49, 4.87], [6.47, 0.97, 9.53], [5.47, 10.84, 2.2], [2.6, 1.0, 1.27], [5.04, 3.22, 3.48], [0.43, 1.74, 2.97], [3.64, 0.88, 9.53], [9.01, 0.49, 3.59], [0.22, 9.77, 2.58], [6.47, 2.05, 0.99], [2.09, 6.48, 7.54], [0.87, 0.18, 8.43], [0.66, 3.03, 0.13], [0.3, 7.34, 4.03], [2.38, 5.23, 5.06], [3.11, 9.33, 2.67]], "Pd": [[2.86, 7.04, 2.55], [5.13, 6.4, 6.1], [5.58, 6.7, 2.44], [2.53, 7.46, 10.86], [2.74, 5.08, 9.4]], "W": [[0.92, 5.45, 3.56], [0.62, 1.75, 5.11], [3.18, 1.13, 5.57], [5.25, 7.06, 10.47], [7.44, 8.36, 1.38], [7.01, 5.61, 4.39], [7.63, 2.87, 6.99], [1.06, 5.11, 1.02], [5.15, 3.46, 5.87], [9.33, 8.61, 7.81], [6.95, 2.64, 4.23], [9.26, 9.74, 10.29], [7.21, 10.55, 3.21], [1.59, 9.07, 3.9], [2.56, 7.16, 5.5], [6.91, 8.35, 4.89], [4.66, 0.99, 0.68], [2.31, 2.16, 2.79], [10.02, 0.22, 1.85], [1.42, 10.07, 6.63], [9.64, 2.84, 3.32], [6.09, 0.33, 5.86], [3.75, 5.05, 0.98], [3.66, 7.34, 8.2], [3.91, 9.74, 9.81], [9.16, 7.19, 3.73], [7.66, 0.19, 8.08], [8.16, 1.34, 10.91], [6.45, 9.89, 10.26], [7.78, 7.21, 9.9], [0.12, 1.02, 10.23], [10.37, 7.05, 10.34], [2.54, 2.59, 10.56], [4.88, 1.21, 3.6], [6.04, 3.92, 1.77], [6.19, 8.64, 8.0], [1.73, 9.98, 0.98], [4.71, 9.1, 1.43], [8.72, 0.73, 5.46], [0.47, 3.58, 8.94], [0.22, 7.7, 1.88], [3.94, 4.9, 3.85], [4.98, 1.53, 8.03], [10.37, 1.38, 7.5], [4.03, 9.52, 6.65], [1.75, 3.68, 6.27], [7.85, 6.33, 6.95], [8.79, 4.75, 8.92], [1.0, 9.2, 9.36], [0.16, 6.44, 7.5], [8.34, 5.66, 1.82], [9.65, 3.64, 0.37], [5.94, 3.03, 10.16], [4.38, 8.53, 4.21], [5.9, 5.46, 8.45], [9.97, 4.34, 6.18], [2.21, 1.68, 8.2]]}}, "density": {"method": "The volume that VASP's r²SCAN gave after the learned potential's quench.", "known_error": "Against 31 measured amorphous metals it was 3% high on average, and its root-mean-square error in a change was 9%.", "g_per_cm3": 14.8}, "resistivity": {"method": "Calculated by the Kubo–Greenwood formula, in r²SCAN without spin, by our plane-wave PAW DFT code, at 500 eV on a shifted 3×3×3 mesh. The formula's delta function is broadened to a half-width of 0.1 eV at 1/e of its height. The conductivity is averaged over the axes. The structure is VASP's relaxed one, with no thermal motion, so the temperature enters only by the Fermi function. Spin–orbit coupling, localisation beyond the cell, and a real sample's impurities, voids and surfaces are left out.", "known_error": "It narrowly missed our bar on 93 measured amorphous metals with under 40% of Mn, Fe and Co. It was about 10% low on average, and the root-mean-square error of the logarithm was 26% (32% among films), against 53% for one constant. By a split made afterwards, the 71 that are based on transition metals give 21% against 28%, with 83% of clearly different pairs in the right order, where our bar is 85%. All ten that measure over 300 µΩ cm came out at 0.4 to 0.7 of that. Only one of the 93 held nitrogen, and none was a boride or phosphide of an early transition metal.", "cautions": ["Some of these results are doubtful; see the notes after them."], "at_300_k_microohm_cm": 256.0, "at_other_broadenings_microohm_cm": {"0.05 eV": 261.0, "0.2 eV": 246.0, "0.4 eV": 218.0}, "notes_on_the_results": {"cautions": ["In this cell, the program found no broadening at which the conductivity is level at 300 K.", "The ten checked alloys that were calculated at over 200 µΩ cm came out at 0.5 to 1.4 of their measured values, and mostly too low."]}}, "density_of_states": {"method": "Our sums over the same levels, in r²SCAN without spin, by our plane-wave PAW DFT code, each broadened by exp(−x²/s²) with s = 0.15 eV, and counting both spins.", "known_error": "It wasn't checked against measurements. A measured Sommerfeld coefficient is larger than the bare one, by the electrons' coupling to vibrations and spins.", "at_the_fermi_level_per_ev_and_atom": 0.39}, "run_times": ["r²SCAN ground state and Kubo–Greenwood sums in our DFT code (102 atoms): 174 s on 16 vCPUs (AMD EPYC)."]}